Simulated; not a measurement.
{"formula": "AgZnPO4", "space_group": "P2_1", "property": "point defect", "of": {"defect": "O vacancy", "site": ["O", "2a", 0.2301, 0.1745, 0.6821]}, "method": {"name": "DD-RSH-CAM supercell at one k-point, with the atoms held where r²SCAN left them after a search in PBEsol, and corrected for its size", "program": "VASP 6.6.1, with our DFT code for the band gap and the permittivities, and pydefect 0.10.1 for the correction", "known_error": "Seven anion vacancies' levels were 0.2 eV from measured ones on average."}, "notes": ["Charges from +2 to 0 were calculated, in a supercell of 56 atoms whose images lie 9.7 Å apart. There, at one mean-value k-point, away from Γ, VASP relaxed seven defect structures with PBEsol, and then, with r²SCAN, the best at each charge that the defect held. A relaxation stops, often at its first step in the second functional, once it is predicted to gain under 4 meV more in the first or 8 meV in the second, and that gain is counted. One that runs out of steps may have up to 50 meV left. The size correction (after Kumagai and Oba) uses a static permittivity of 8.0 to 8.6 by axis. Of three sites it is on the one that is lowest at a charge of +2, by 0.51 and 0.73 eV in PBEsol. Its other charges were started only there, and on another site its levels may differ. Of the eight sites that O has, only three were calculated.", "Only the nearest neighbours are listed, so longer bonds may be left out.", "In our tests on nine oxides of Zn, Cd or main-group metals, DD-RSH-CAM's gap was always wider than the measured one, by 0.7 eV on average. So this gap may be too wide, and levels may lie nearer one edge or both than is given.", "The remaining notes are on the crystal's structure and ground state.", "r²SCAN puts Cu's and Ag's filled d levels too high, so such a compound's gap is typically 0.8 to 1.5 eV too narrow, and can close."], "caution": "Some of these results are doubtful; see the notes after them.", "values": {"host_band_gap_eV": 6.18, "stable_charges": [2, 0], "further_charges_may_be_stable": true, "transition_levels": [{"charges": "+2/0", "above_valence_band_eV": 3.07, "below_conduction_band_eV": 3.11}]}, "structure": {"cell": {"a": 5.009, "b": 8.322, "c": 8.889, "beta": 90.42}, "sites": [["Ag", "2a", 0.0392, 0, -0.0018], ["Ag", "2a", 0.459, 0.0055, 0.5073], ["Zn", "2a", 0.0555, 0.6927, 0.6689], ["Zn", "2a", 0.4785, 0.6879, 0.171], ["P", "2a", 0.0211, 0.3098, 0.6652], ["P", "2a", 0.4368, 0.2979, 0.1655], ["O", "2a", 0.1574, 0.7789, 0.474], ["O", "2a", 0.1641, 0.8195, 0.1967], ["O", "2a", 0.1734, 0.4703, 0.6519], ["O", "2a", 0.2301, 0.1745, 0.6821], ["O", "2a", 0.2565, 0.798, 0.8266], ["O", "2a", 0.3243, 0.2101, 0.3039], ["O", "2a", 0.3289, 0.4717, 0.163], ["O", "2a", 0.3403, 0.2139, 0.0199]], "relaxed_in": "r²SCAN", "starting_structure": "a calculated one from the Alexandria database"}, "ground_state": {"method": "r²SCAN", "program": "our DFT code", "energy_above_hull_meV_per_atom": 9, "magnetic_order": "none"}, "notes_on_the_results": {"notes": ["VASP then ran DD-RSH-CAM on three of the defect's structures and on the perfect cell, with the atoms held. Those are the states that were stable in r²SCAN or might become so, and the hybrid hasn't tested any other charge. The valence-band top is the perfect cell's highest level, moved by r²SCAN's step from its k-point to the true top, and the gap of 6.2 eV is DD-RSH-CAM's by our DFT code. DD-RSH-CAM's share of exact exchange falls from 100% at short range to 32% at long range, which is the inverse of the crystal's electronic permittivity, and is half way between at 0.3 Å.", "As the Fermi level rises through the gap, the defect's charge goes from +2 to 0. (+2/0) lies 3.07 eV above the valence-band top and 3.11 eV below the conduction-band bottom. It takes more than one electron at once (negative U), and there the charge +1 lies 0.15 eV higher. No negative state was found to be stable in the gap.", "Counting from the valence-band top, the study from r²SCAN's energies, in HSE06's gap of 3.9 eV, has (+2/0) at 1.49 eV. That puts (+2/0) 2.41 eV below HSE06's conduction-band bottom.", "At a charge of +2, one P atom nearby moves 1.0 Å away from the site, and then has 3 O at 1.49 Å. At a charge of 0, its nearest P (at first 1.54 Å away) moves about 0.25 Å inwards.", "At a charge of +1, DD-RSH-CAM leaves a force of 1.7 eV/Å, net of any in the perfect cell, on an atom of a localised state that misses being stable by 0.15 eV, so that state might gain up to some tenths of an eV by relaxing.", "No run was made at a negative charge, since the search stops where PBEsol shows no level of the defect's own for more electrons, so such a state isn't ruled out.", "The remaining notes are on the crystal's structure and ground state.", "The crystal lies 9 meV per atom above another structure of this formula, a measured one (COD 2228075) in space group P2_1/c."]}, "run_times": {"this_property": ["Our DFT code, r²SCAN DFPT permittivity and Born charges with their ground state (28 atoms, 54 k-points, further k-points of its own for the field's response): 1.9 min on 16 vCPUs (Intel Xeon).", "Our DFT code, RPA@r²SCAN dielectric matrix at one q-point with its ground state (28 atoms, 2 k-points, 1,546 empty bands, 150 eV screening cutoff): 1.8 min on 16 vCPUs (Intel Xeon).", "Our DFT code, DD-RSH-CAM single point (28 atoms, 45 k-points): 5.7 min on 16 vCPUs (Intel Xeon).", "Our DFT code, DD-RSH-CAM's screened stand-in single point with band energies (28 atoms, 45 k-points, bands at 4 k-points): 6.3 min on 16 vCPUs (Intel Xeon).", "Our DFT code, r²SCAN single point (28 atoms, 24 k-points): 37 s on 4 vCPUs (Intel Xeon).", "Our DFT code, HSE06 single point with band energies (28 atoms, 45 k-points, bands at 4 k-points): 10 min on 16 vCPUs (Intel Xeon).", "Our DFT code, r²SCAN single point with band energies (28 atoms, 54 k-points, bands at 4 k-points): 16 s on 16 vCPUs (Intel Xeon).", "Our DFT code, r²SCAN DFPT Γ-point phonons, permittivity and Born charges with their ground state (28 atoms, 54 k-points, further k-points of its own for the field's response): 5.4 min on 16 vCPUs (Intel Xeon).", "pydefect, finite-size charge corrections, 10 runs: 1 to 3 s each on 4 vCPUs, summing to 19 s.", "Its runs, timed or not, include those on the perfect crystal, and the semilocal search for the defect's structures."]}}